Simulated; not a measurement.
{"formula": "CeNiIn", "space_group": "P-62m", "property": "a calculation that gave no result", "of": {"calculation": "small strains"}, "method": {"name": "small strains, for the crystal as relaxed in r²SCAN", "program": "The DFT code for the ground state"}, "notes": ["The remaining notes are on the crystal's structure and ground state.", "r²SCAN leaves the 4f electron of trivalent Ce at the Fermi level, which can make an insulator a metal. A partly filled 4f shell has several states in r²SCAN, and a calculation can end in one that is up to 0.1 eV per atom above the lowest."], "caution": "The crystal's structure or ground state is in some doubt; see the notes after the results.", "structure": {"cell": {"a": 7.491, "c": 3.922}, "sites": [["Ce", "3f", 0.4171, 0, 0], ["Ni", "1a", 0, 0, 0], ["Ni", "2d", "1/3", "2/3", 0.5], ["In", "3g", 0.7548, 0, 0.5]], "relaxed_in": "r²SCAN", "starting_structure": "a calculated one from the Materials Project"}, "ground_state": {"method": "r²SCAN", "program": "dft", "energy_above_hull_meV_per_atom": 0, "magnetic_order": "antiferromagnetic", "kind_of_order_is_decided_in_this_method": false}, "notes_on_the_results": {"notes": ["A strained cell's electrons did not reach self-consistency.", "The remaining notes are on the crystal's structure and ground state.", "The magnetic order is undecided, since the lowest states are too close to rank with confidence. Only some starts reach its moments, and DFT often gives such a metal moments that the real one lacks, so this one's may not be real.", "In its magnetic order, a distortion shifts atoms by up to 0.03 Å, which is averaged out in the structure that is given."]}, "run_times": {"this_calculation": ["r²SCAN relaxation in a fixed cell for the elastic constants, with its SCF unconverged, 12 runs (18 atoms, 560 k-points, spin-polarised): 15 to 44 min each on 16 vCPUs (AMD EPYC), summing to 5.7 h.", "r²SCAN relaxation in a fixed cell for the elastic constants (18 atoms, 560 k-points, spin-polarised, 5 steps): 36 min on 16 vCPUs (AMD EPYC).", "Together these used 101 vCPU-hours."]}}